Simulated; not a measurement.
{"title": "The binding of Mg–C pairs in Mo", "host": {"structure": "body-centred cubic", "space_group": "Im-3m (229)", "sites_in_the_supercell": 108, "its_shortest_side_Å": 13.4}, "method": "Plane-wave PAW DFT in VASP 6.6.1, at 0 K and with no zero-point energy, in one periodic supercell of the ideal crystal. The learned potential PET-MAD proposed starts, and r²SCAN relaxed them. PBEsol and RPBE are single points on those structures, scaled to each one's own volume, and might themselves prefer others. All three share r²SCAN's corrections for a denser k-mesh and for elastic images. Relaxations were at a fixed lattice, at 420 eV on a 2×2×2 Γ-centred mesh. The pairs' began shaken, and any symmetry that they nearly ended with was then made exact. The guests' values are from final single points at 500 eV, on a 3×3×3 Γ-centred mesh, with Gaussian smearing of 0.2 eV extrapolated to none. The denser mesh is 5×5×5 Γ-centred, with r²SCAN's density held, so VASP warns of its stress and forces, which aren't used. The potential relaxed 37 placings of the pair, and r²SCAN 3 of those: the nearest few, and the potential's lowest. So a lower form, or a bound one further apart, can have been missed. Sites are compared without the correction for images, with a replaced atom going to the bulk. No run with a guest had spin.", "definitions": "A binding energy is the total energy of the two lone guests' cells, less that of the pair's cell and the perfect one, so it's positive where they attract. It's corrected for each cell's elastic energy with its periodic images, by point dipoles in an anisotropic continuum, from r²SCAN's stresses and stiffness in all three methods. Each guest is on the site that r²SCAN found lowest for it alone, of those listed as tried, and may shift in a pair. Only the lowest place of each sort is given, and another, such as a second kind of void, can lie within 0.03 eV. The host lacks only the atoms that the guests replace. No further vacancy, antisite or third guest takes part, and nothing precipitates, though any of those may lie far lower. Spins are collinear, with no spin–orbit coupling. A relaxation volume is that by which the free crystal would swell, and a moment is that in the atom's own sphere. A guest's neighbours are the host's atoms up to 0.35 Å beyond its nearest. A lone guest's offset of under 0.1 Å from its site may only be left from a shaken start.", "lab_check": "Pairs of a substitutional and an interstitial guest missed our mark against measurements. For O with Ti, V and Ta in Nb, r²SCAN binds too weakly by 0.19, 0.14 and 0.24 eV (27, 25 and 80%), so its mean error is 37% of their mean binding, where the mark was 30%. The signs and the order are right. Those measurements (Lauf and Altstetter, Acta Metall. 27, 1979) rest on a model of trapping in alloys of a few per cent. No other host, and no interstitial but O, was checked.", "known_errors": "The cell's size is probably the largest error. Going from 108 to 256 atoms moved r²SCAN's binding energy of the closest pair by 0.004 eV (2%) for Al–Al in Cu and 0.005 (10%) for Cu–Cu in Al, but by 0.08 (48%) for Ti–O in Al, whose greatest fell by 0.06 (60%). So one of under about 0.1 eV may be the cell's, even where the methods agree. Relaxing at the coarser settings can leave 0.02 eV, which is 20% of a weak binding of 0.1 eV. In five cases, denser meshes moved r²SCAN's by up to 0.024 eV (at most 14% of a case's largest), and the other two methods', with the shared correction, by up to 0.04 (at most 42%). In two, a higher cutoff with harder datasets moved them by up to 0.008 eV (5%). Those tests moved a lone guest's relaxation volume by up to 1.3 Å³ (20%). A harder search with the same potential, from another seed, found no lower pair in 6 of 6 cases. All these tests were in Al or Cu, but for one of the self-consistent mesh in Mo. Halving the smearing moves a binding energy by 0.005 eV on average (5% of a weak one), and by up to 0.025. No second code has repeated these values.", "host's_volume_per_atom_Å³": {"r²SCAN": 15.7, "PBEsol": 15.36, "RPBE": 16.04}, "lone_guests_in_r²SCAN": {"Mg": {"site": "in place of Mo", "neighbours_Å": "8 Mo at 2.78, 6 Mo at 3.13", "off_its_site_Å": 0.0, "Bader_charge": 1.51, "relaxation_volume_Å³": 0.9, "principal_elastic_dipoles_eV": [1.6, 1.6, 1.6]}, "C": {"site": "between the sites", "other_sites_tried_eV_above_it": {"off-centre in a vacancy of Mo": 1.43}, "neighbours_Å": "2 Mo at 1.95, 4 Mo at 2.18", "Bader_charge": -1.49, "relaxation_volume_Å³": 8.7, "principal_elastic_dipoles_eV": [8.5, 8.5, 27.2]}}, "pairs": [{"distance_Å": 1.97, "binding_energy_eV": {"r²SCAN": 0.277, "PBEsol": 0.188, "RPBE": 0.13}, "of_which_the_corrections_eV": {"for_images": -0.008, "to_the_densest_mesh": -0.041}, "r²SCAN": {"shared_neighbours": 4, "change_in_relaxation_volume_Å³": -2.2, "host's_largest_move_Å": 0.37, "Mg": {"neighbours_Å": "4 Mo at 2.64, 1 Mo at 2.81, 4 Mo at 2.91", "off_its_site_Å": 0.38, "Bader_charge": 1.51}, "C": {"neighbours_Å": "1 Mo at 1.95, 4 Mo at 2.16", "Bader_charge": -1.58}}}, {"distance_Å": 2.24, "binding_energy_eV": {"r²SCAN": 0.173, "PBEsol": 0.094, "RPBE": 0.119}, "of_which_the_corrections_eV": {"for_images": 0.006, "to_the_densest_mesh": -0.008}, "r²SCAN": {"shared_neighbours": 4, "change_in_relaxation_volume_Å³": 0.3, "host's_largest_move_Å": 0.36, "Mg": {"neighbours_Å": "6 Mo at 2.80, 2 Mo at 2.94, 2 Mo at 3.07, 2 Mo at 3.14", "off_its_site_Å": 0.04, "Bader_charge": 1.53}, "C": {"neighbours_Å": "2 Mo at 1.94, 1 Mo at 2.16, 2 Mo at 2.17", "Bader_charge": -1.55}}}, {"distance_Å": 3.5, "binding_energy_eV": {"r²SCAN": 0.245, "PBEsol": 0.232, "RPBE": 0.219}, "of_which_the_corrections_eV": {"for_images": 0.007, "to_the_densest_mesh": -0.01}, "r²SCAN": {"shared_neighbours": 2, "change_in_relaxation_volume_Å³": 0.0, "host's_largest_move_Å": 0.39, "Mg": {"neighbours_Å": "4 Mo at 2.78, 2 Mo at 2.79, 2 Mo at 2.80, 2 Mo at 3.13", "off_its_site_Å": 0.02, "Bader_charge": 1.51}, "C": {"neighbours_Å": "1 Mo at 1.95, 1 Mo at 1.96, 2 Mo at 2.17, 2 Mo at 2.19", "Bader_charge": -1.5}}}], "greatest_binding_energy_of_these_eV": {"r²SCAN": 0.277, "PBEsol": 0.232, "RPBE": 0.219}, "the_methods'_agreement": {"the_closest_form": "attracts in r²SCAN, PBEsol and RPBE", "each_method's_lowest_form": "attracts in r²SCAN, PBEsol and RPBE", "methods_that_prefer_another_form_than_r²SCAN's_by_over_0.02_eV": ["PBEsol", "RPBE"]}, "pairing_constant": {"about": "The number of pairs over the product of the lone guests' numbers, all three counted per host atom, in a dilute solution at equilibrium. It's summed over the listed forms that bind, each by its number of orientations, and has no vibrational or magnetic entropy, so it's good only to an order of magnitude at best. It's less sure where a lone guest rattles on its site, as F does in Cu, whose 24 orientations could as well count as one. The guests may not move fast enough to reach it.", "log10_at_100_°C": {"r²SCAN": 4.5, "PBEsol": 4.1, "RPBE": 3.9}, "log10_at_400_°C": {"r²SCAN": 2.9, "PBEsol": 2.7, "RPBE": 2.6}}, "atoms_near_r²SCAN's_lowest_pair_Å": "Mg 0.00 0.00 0.00; C 0.00 -1.97 0.00; Mo 0.00 -3.91 0.00; Mo -1.53 -1.94 1.53; Mo 1.53 -1.94 -1.53; Mo 1.53 -1.94 1.53; Mo -1.53 -1.94 -1.53; Mo 1.63 1.27 1.63; Mo -1.63 1.27 1.63; Mo -1.63 1.27 -1.63; Mo 1.63 1.27 -1.63; Mo 0.00 2.81 0.00; Mo 3.14 -0.35 0.00; Mo -3.14 -0.35 0.00; Mo 0.00 -0.35 3.14; Mo 0.00 -0.35 -3.14", "doubts": ["Some of these results are doubtful; see the notes after them."], "notes_on_the_results": {"doubts": ["r²SCAN's binding energy is still +0.24 eV in the farthest form, so further shells, and the guests' periodic images, may matter too."]}, "run_times": ["a reference's energy against its size, by r²SCAN in VASP (1 atoms): 62 s on 32 vCPUs (AMD EPYC).", "a reference's energy against its size, by PBEsol in VASP (1 atoms): 46 s on 32 vCPUs (AMD EPYC).", "a reference's energy against its size, by RPBE in VASP (1 atoms): 48 s on 32 vCPUs (AMD EPYC).", "a relaxation by r²SCAN at the quick settings, in VASP, 9 runs (108 to 109 atoms): 2,053 to 13,450 s each on 32 vCPUs (AMD EPYC, Intel Xeon).", "the strained host, for its stiffness, by r²SCAN in VASP, 6 runs (1 atoms): 311 to 1,766 s each on 32 vCPUs (AMD EPYC).", "tests of the perfect cell for a distortion and a moment, by r²SCAN in VASP (108 atoms): 12,443 s on 32 vCPUs (AMD EPYC).", "a single point by r²SCAN at the final settings, and on a denser mesh with its density held, in VASP, 7 runs (108 to 109 atoms): 4,487 to 9,664 s each on 32 vCPUs (AMD EPYC, Intel Xeon).", "a search with the learned potential PET-MAD, 6 runs: 36 to 109 s each on 8 vCPUs (AMD EPYC).", "a single point by PBEsol at the final settings, in VASP, 6 runs (108 to 109 atoms): 833 to 1,777 s each on 32 vCPUs (AMD EPYC, Intel Xeon).", "a single point by RPBE at the final settings, in VASP, 6 runs (108 to 109 atoms): 672 to 2,140 s each on 32 vCPUs (AMD EPYC, Intel Xeon)."]}